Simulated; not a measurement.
{"formula": "V6ZnAl5", "space_group": "Immm", "property": "magnetocrystalline anisotropy and orbital moments", "method": {"name": "r²SCAN with spin–orbit coupling, in the projected form, by second variation, summed by tetrahedra, without the spins' canting", "program": "dft", "known_error": "On 20 ferromagnetic metals in our tests, given their measured structures and orders, it had the measured easy direction for 16 and the anisotropy constant within a factor of two for 10, but another order can reverse its sign. r²SCAN has no unique form for spins that can tilt. On 60 random magnets with small cells, in the DFT code but with smearing, older PAW data and coarser k-meshes, the spin–orbit part in its multicollinear form, which we trust less, differed from the projected form's by a median of 21%, and had the other sign for 6."}, "notes": ["In the calculated order, spins are opposed in all of the V2–V2 pairs at 2.68 Å and in all of the V1–V2 pairs at 2.71 Å. An element's sites are numbered as they come in the structure. The real crystal's pattern can be another.", "The anisotropy is for 0 K, and includes the dipolar energy. We haven't tested the orbital moments against measurements.", "The remaining notes are on the crystal's structure and ground state.", "r²SCAN can give a metal moments that are too large, or that the real one lacks, and can choose the wrong order.", "r²SCAN's large moments on V made several metals' volumes over 5% too large in our tests."], "structure": {"cell": {"a": 4.102, "b": 8.071, "c": 10.557}, "sites": [["V", "4g", 0, 0.2595, 0], ["V", "8l", 0, 0.2458, 0.332], ["Zn", "2b", 0, 0.5, 0.5], ["Al", "2c", 0.5, 0.5, 0], ["Al", "4i", 0, 0, 0.1581], ["Al", "4j", 0.5, 0, 0.3287]], "relaxed_in": "r²SCAN", "starting_structure": "a calculated one from the Alexandria database"}, "values": {"anisotropy_constant_MJ_per_m3": 0.14, "anisotropy_energy_meV_per_magnetic_atom": 0.025, "easy_axis": "b", "hard_axis": "c", "direction_is_clear_of_the_k_point_error": true, "orbital_moments_μB": {"spins along b": {"V1": -0.015, "V2": -0.015}, "spins along a": {"V1": -0.013, "V2": -0.015}}}, "ground_state": {"method": "r²SCAN", "program": "dft", "energy_above_hull_meV_per_atom": null, "magnetic_order": "antiferromagnetic"}, "notes_on_the_results": {"notes": ["Spin–orbit coupling is added to the collinear state by second variation. In r²SCAN the spin moments within atomic spheres are V1 ±1.77, V2 ±1.76 μB.", "The easiest direction is b. Spins along a cost 0.0249 meV per magnetic atom more, and along c, the hardest, 0.0543. The barrier between the first two is K = 0.137 MJ/m³, to within about 0.006 from the k-points and how they are summed.", "In meV per magnetic atom, the energy along a less that along b is made of +0.0001 from spin–orbit coupling in second variation with smearing, −0.0010 from removing the smearing and +0.0259 from the dipolar fields between the atoms (without a sample's shape). Half the change in each element's spin–orbit energy is V +0.0013, Zn −0.0010, Al −0.0002. That splits what two elements cause together equally between them, and would add up to the first part if second order were exact. The shares leave out what removing the smearing adds, so they are at best a rough guide to which element causes the anisotropy.", "Orbital moments are means over a site's atoms, projected on orthogonalised (Löwdin) atomic orbitals, in second variation, and positive where parallel to the atom's spin.", "The dipolar part is summed over the spin density of the run without spin–orbit coupling. It leaves out each atom's field on itself, taking an atom to be all the points that lie nearest to it. With touching spheres as the atoms, it would be +0.0283 meV per magnetic atom, in place of +0.0259.", "In its projected form, r²SCAN sees the spin density only along the direction that is being tested, so a tilt of the spins away from that direction has no exchange field. Symmetry lets the spins cant when they lie along some of these directions. The projected form leaves out the energy of that canting, which can exceed the whole anisotropy, and reverse its sign.", "The finest k-mesh has 2,592 points. The directions' energies are summed on it by tetrahedra, which have no smearing but converge more slowly with the k-mesh. The density, the spin and orbital moments and the elements' shares have a Gaussian smearing of 0.1 eV. The PAW data and the cutoff, of 429 eV, are the defaults of the DFT code.", "The remaining notes are on the crystal's structure and ground state.", "The energy above the hull isn't given."]}, "run_times": {"this_property": ["r²SCAN single point (12 atoms, 324 k-points, spin-polarised): 54 s on 4 vCPUs (Intel Xeon).", "NumPy and SciPy, dipolar sum over the spin density: 8 s on 4 vCPUs (Intel Xeon).", "r²SCAN single point with force-theorem magnetic anisotropy, continued from the converged state (12 atoms, 324 k-points, 2,592-point k-mesh for the non-self-consistent bands, spin-polarised): 9.6 min on 4 vCPUs (Intel Xeon).", "Together these used 42 vCPU-minutes."]}}